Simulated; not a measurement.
{"formula": "LiNbCoAl", "space_group": "F-43m", "property": "relaxed structure and formation energy", "method": {"name": "r²SCAN", "program": "dft", "known_error": "On alloys and other crystals with few anions or none in our tests, it missed measured formation enthalpies by 0.05 eV per atom and volumes by 1.5% on average. Its competing phases and elements may have used any of our builds. Put on one zero, their energies agreed within 0.13 meV per atom in nine of ten, but about one magnetic run in fifty ended in another state."}, "notes": ["A learned potential took the relaxation's first steps, and DFT finished it. No distortion of lower symmetry was looked for, except any that an order of spins or orbitals brings, so the crystal may be unstable against one.", "The hull is built from a list of measured and predicted phases of these elements, in the same method. Most of those were relaxed by a learned potential and then loosely by DFT, which in a few left the potential's cell as it was.", "In our tests the cohesive energies of 22 transition metals missed by 0.4 eV per atom on average, and a compound carries its elements' errors in proportion.", "Our list of phases has no other structure of this formula, so none was compared.", "r²SCAN puts the magnetic metals Cr, Fe and Co too low in energy beside many of their compounds, so one that has been made can seem unstable, most of all where that element is among its competing phases. In our tests, the formation energies of CoSb, Co₂P, Zr₂Co, HfCo₂, FeGe, FeSi and Cr₃Si lay about 0.1 to 0.2 eV per atom above measured ones, but those of Pt's alloys with Cr or Fe (CrPt₃, FePt, FePt₃ and Fe₃Pt) lay about as far below.", "In an intermetallic compound, boride, carbide or silicide of a transition metal, the gap in r²SCAN can be too wide as well as too narrow."], "caution": "Some of these results are doubtful; see the notes after them.", "structure": {"cell": {"a": 5.918}, "sites": [["Li", "4a", 0, 0, 0], ["Nb", "4c", 0.25, 0.25, 0.25], ["Co", "4b", 0.5, 0.5, 0.5], ["Al", "4d", 0.75, 0.75, 0.75]], "relaxed_in": "r²SCAN", "before_relaxation": {"source": "a calculated one from the Open Quantum Materials Database", "space_group": "F-43m", "cell": {"a": 5.935}, "sites": [["Li", "4a", 0, 0, 0], ["Nb", "4c", 0.25, 0.25, 0.25], ["Co", "4b", 0.5, 0.5, 0.5], ["Al", "4d", 0.75, 0.75, 0.75]]}}, "values": {"formation_energy_eV_per_atom": -0.31, "energy_above_hull_meV_per_atom": 25, "cohesive_energy_eV_per_atom": 4.39, "band_gap_eV": 0.69, "gap_is_direct": false, "least_direct_gap_eV": 1.23, "density_g_per_cm3": 5.95, "volume_Å3_per_atom": 12.95, "magnetic_order": "none", "dimensions_of_bonding": 3, "is_polar": false, "nearest_neighbours_Å": {"Li–Al": 2.56, "Li–Nb": 2.56, "Nb–Co": 2.56}, "neighbours": {"Li": "4 Nb at 2.56 Å, 4 Al at 2.56 Å and 6 Co at 2.96 Å", "Nb": "4 Co at 2.56 Å, 4 Li at 2.56 Å and 6 Al at 2.96 Å", "Co": "4 Nb at 2.56 Å, 4 Al at 2.56 Å and 6 Li at 2.96 Å", "Al": "4 Li at 2.56 Å, 4 Co at 2.56 Å and 6 Nb at 2.96 Å"}, "lowest_mixture_of_other_formulas": [{"formula": "Co2NbAl", "space_group": "Fm-3m", "share_of_atoms": 0.429, "formation_energy_eV_per_atom": -0.458, "structure_is_from": "the Materials Project"}, {"formula": "Li", "share_of_atoms": 0.25}, {"formula": "Nb2CoAl3", "space_group": "P6_3/mmc", "share_of_atoms": 0.214, "formation_energy_eV_per_atom": -0.472, "structure_is_by_analogy": true}, {"formula": "Nb2Al", "space_group": "P4_2/mnm", "share_of_atoms": 0.107, "formation_energy_eV_per_atom": -0.349, "structure_is_from": "the Materials Project"}], "energy_above_that_mixture_meV_per_atom": 25}, "notes_on_the_results": {"notes": ["With a gap as narrow as this crystal's, r²SCAN can put the wrong valley lowest, as it does in Ge.", "The formation energy is relative to bcc Li, bcc Nb, ferromagnetic fcc Co (lower in r²SCAN than its usual form) and fcc Al.", "No moments survive from a start with parallel spins.", "The band gap is indirect, from W to X. The least direct gap lies at a point near k = (1, 0.35, 0). Here k is in the reciprocal axes of the conventional cell."]}, "run_times": {"relaxation_and_ground_state": ["The learned potential PET-OMat, first guess at the structure, which DFT may not use (4 atoms): 8 s on 4 vCPUs (AMD EPYC).", "r²SCAN single point, 2 runs (4 atoms): 5 s (9×9×9 k-mesh) and 6 s (6×6×6 k-mesh, spin-polarised) on 4 vCPUs (Intel Xeon).", "r²SCAN relaxation (4 atoms, 7×7×7 k-mesh, 5 steps): 4 s on 4 vCPUs (Intel Xeon).", "r²SCAN single point with band energies, 2 runs (4 atoms, 432 k-points): 8 s (bands at 98 k-points) and 8 s (bands at 39 k-points) on 4 vCPUs (Intel Xeon).", "Together these used 2.6 vCPU-minutes."]}}